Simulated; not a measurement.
{"formula": "YPt8Ag3", "space_group": "R3m", "property": "optical response and colour of a metal", "method": {"name": "r²SCAN", "program": "dft", "known_error": "In our tests on 21 metals, its reflectance near 633 nm missed the measured one by 4 percentage points in the median, but by 19 to 28 in copper, TiN and AuAl₂, and in an earlier test by 38 in VN."}, "notes": ["The spectrum is that of independent particles, without local fields or spin–orbit coupling. The free electrons' damping isn't calculated, but taken as 0.1 eV. The transitions between bands are smeared by 0.1 eV, and their lifetimes, which would smooth peaks and dips, are left out.", "A reflectance is a flat surface's at normal incidence, and the colour is that of its mirror reflection in daylight. They and ε are means over polarisations. The film is free-standing and has that mean ε, and the sunlight is AM1.5G. The sphere is far smaller than the wavelength, and a value for a range is a mean over photon energy.", "r²SCAN puts the filled d bands of Ag too high, so any transitions from them begin too low, in a true metal by some tenths of an eV.", "The lowest plasmon is taken as the first energy at which ε₁ rises through zero with an ε₂ under 2, or under 5 if that zero is sharp."], "values": {"unscreened_plasma_energy_of_free_electrons_eV": 4.61, "least_unscreened_plasma_energy_over_polarisations_eV": 4.38, "polarisation_of_plasmon_and_onset": "none, as they are those of the mean ε", "lowest_plasmon_eV": null, "interband_onset_eV": null, "reflectance_percent": {"450 nm": 55, "550 nm": 61, "633 nm": 62, "650 nm": 63}, "permittivity_at_633_nm": {"ε1": -8.0, "ε2": 18}, "interband_ε2": {"0.5 eV": 111, "0.75 eV": 63, "1 eV": 47, "1.25 eV": 35, "1.5 eV": 26, "2 eV": 18, "3 eV": 11, "5 eV": 6.5}, "plasmonic_quality_−ε1/ε2_at_633_nm": 0.45, "colour_CIELAB": {"L*": 82, "a*": -2, "b*": 5, "C*": 5}, "sunlight_absorbed_by_an_opaque_piece_percent": 32, "daylight_through_a_10_nm_film_percent": 25, "width_of_hyperbolic_range_eV": 0.0, "absorption_of_a_small_sphere_in_water_um2_per_um3": {"400 to 700 nm": 19, "700 to 1350 nm": 3.9}, "mean_interband_ε2_from_800_to_2500_nm": 51}, "structure": {"cell": {"a": 5.292, "c": 25.964}, "sites": [["Y", "3a", 0, 0, 0], ["Pt", "3a", 0, 0, 0.1874], ["Pt", "3a", 0, 0, 0.6876], ["Pt", "9b", 0.1662, 0.8338, 0.2707], ["Pt", "9b", 0.1668, 0.8332, 0.7708], ["Ag", "3a", 0, 0, 0.3838], ["Ag", "3a", 0, 0, 0.502], ["Ag", "3a", 0, 0, 0.871]], "relaxed_in": "r²SCAN", "starting_structure": "a calculated one from the Alexandria database"}, "ground_state": {"method": "r²SCAN", "program": "dft", "energy_above_hull_meV_per_atom": 21, "magnetic_order": "none"}, "notes_on_the_results": {"notes": ["The free electrons' plasma energy is 4.61 eV (4.7 across c and 4.4 along c). The mean ε₁ first rises through zero at 7.83 eV, but with an ε₂ of 3.2 that is too damped to count as a plasmon. With such a loss a zero counts only if its width is under a fifth of its energy, and this one's width is more than that energy. The mean ε has no plasmon up to 24 eV.", "The mean ε₂ of the transitions between bands is already over 1 at 0.3 eV, the lowest energy that is looked at, so no onset is given.", "The absorption of a small sphere of it in water has no strong, clear peak between 0.5 and 5 eV, but rises to 72 μm² per μm³ by 5 eV. The sphere's plasmon needs ε₁ near −3.5 and a small ε₂.", "From 7.66 eV to 8 eV, the highest that is looked at, ε₁ is negative for one polarisation and positive for another. But to count as hyperbolic it has to be larger in size than ε₂ in both, and no such range is 0.05 eV wide. Within that stretch it comes nearest at 7.78 eV, where ε is −0.11 + 3.2i across c and 0.10 + 3.2i along c."]}, "run_times": {"this_property": ["r²SCAN single point with independent-particle optics (12 atoms, 256 k-points, 215 bands, k·p interpolation between the k-points): 3.9 min on 4 vCPUs (Intel Xeon)."]}}